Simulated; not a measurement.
{"formula": "HfO2", "space_group": "P2_1/c", "property": "point defect", "of": {"defect": "Er on Hf's site"}, "method": {"name": "DD-RSH-CAM supercell at one k-point, with the atoms relaxed from where r²SCAN left them after a search in PBEsol, and corrected for its size, with r²SCAN's changes of energy in a larger supercell of 144 atoms, with the 4f electrons of Er held in the core, as many as Er³⁺ has", "program": "VASP 6.6.1, with our DFT code for the band gap and the permittivities, and pydefect 0.10.1 for the correction", "known_error": "This sort of defect wasn't checked systematically, but donors' levels deeper than 0.1 eV were 0.4 eV from measured ones on average, and anion vacancies' 0.2 eV; any level at which the 4f shell of Er gains or loses an electron is missing, and so is any charge that needs one; those tests had no larger supercell and no relaxation in the hybrid. This method failed a later check on impurities of many sorts, though it would have passed without the cases in Ge. It missed 6 of 24 measured levels, and we allowed at most a fifth. With each missed one put at a band edge, it was off by 19% of the gap on average, and a guess of mid-gap by 28%. That leaves out 82 more, which it hadn't settled or hadn't been run for. Of the 17 in hosts other than Ge it missed 3, and was off by 14%, against that guess's 25%."}, "notes": ["Charges from +1 to −1 were calculated, in a supercell of 72 atoms whose images lie 9.5 Å apart. There, at one mean-value k-point, away from Γ, VASP relaxed 28 defect structures with PBEsol, and then, with r²SCAN, the best at each charge that the defect held. A relaxation stops, often at its first step in the second functional, once it is predicted to gain under 4 meV more in the first or 8 meV in the second, and that gain is counted. One that runs out of steps may have up to 50 meV left. The size correction (after Kumagai and Oba) uses a static permittivity of 15 to 20 by axis.", "The remaining notes are on the crystal's structure and ground state.", "The gap in r²SCAN is typically 20 to 30% too narrow, by our tests."], "caution": "Some of these results are doubtful; see the notes after them.", "values": {"stable_charges": null, "transition_levels": null}, "structure": {"cell": {"a": 5.115, "b": 5.181, "c": 5.296, "beta": 99.48}, "sites": [["Hf", "4e", 0.2238, 0.0419, 0.2918], ["O", "4e", 0.0519, 0.7424, 0.5216], ["O", "4e", 0.4302, 0.1667, 0.6556]], "relaxed_in": "r²SCAN", "starting_structure": "a measured one from the Crystallography Open Database"}, "ground_state": {"method": "r²SCAN", "program": "our DFT code", "energy_above_hull_meV_per_atom": 0, "magnetic_order": "none"}, "notes_on_the_results": {"notes": ["VASP then relaxed the perfect cell and three of the defect's structures in DD-RSH-CAM, on the same lattice. The perfect cell's atoms moved by up to 0.05 Å, which gained 0.12 eV, and the defect's structures were given the same moves beforehand. The valence-band top is the perfect cell's highest level, moved by r²SCAN's step from its k-point to the true top. The gap of 6.87 eV is DD-RSH-CAM's by our DFT code on r²SCAN's structure, plus the 0.10 eV by which relaxing widened it at the cell's k-point. These values leave out spin–orbit coupling, which hardly changes the ground state's gap. DD-RSH-CAM's share of exact exchange falls from 100% at short range to 22% at long range, which is the inverse of the crystal's electronic permittivity, and is half way between at 0.3 Å. Where a band edge is made of d levels whose shell isn't full, DD-RSH-CAM's gap can be far too wide: by 1 to 3 eV in the monoxides from MnO to NiO (Liu et al., 2020, J. Phys.: Condens. Matter 32, 015502). In our tests it is 0.7 eV too wide in TiO₂, whose shell is empty, and in LiCoO₂, whose cobalt has no moment, it is 6.5 eV where HSE06 gives 4.2.", "With r²SCAN, VASP also relaxed the states that are stable or nearly so in a larger supercell, of 144 atoms whose images lie 12.4 Å apart, and corrected them likewise. That changed their energies by +0.06 eV at +1, −0.01 eV at 0 and −0.01 eV at −1. DD-RSH-CAM wasn't run in that cell, and its energies at those charges are given the same changes.", "Its levels in DD-RSH-CAM aren't settled, since not every run finished soundly.", "Counting from the valence-band top, the study from r²SCAN's energies, in HSE06's gap of 5.7 eV, has (+1/0) unsettled at 0.45 eV; (0/−1) at 0.77 eV. That puts (0/−1) 4.92 eV below HSE06's conduction-band bottom. That study's energy at a charge of 0 isn't plain r²SCAN's, whose self-interaction tends to spread a carrier. The trapped hole's energy is taken from its orbital, as calculated in the same structure without that carrier.", "These further numbers aren't settled. DD-RSH-CAM has only a state at a charge of −1, and so no level.", "This defect has settled charges or levels only in r²SCAN, so no other functional confirms them.", "Across a series of dopants on Hf's site in this crystal, r²SCAN and HSE06 agree on the trend of the levels that both give as values. Among 7 dopants, 18 pairs of those levels have the same charges and lie at least 5% of the gap apart in some functional, and both put 18 of these pairs in the same order. That leaves out any level that one of them doesn't settle, on which they may agree less. On whether a dopant can turn positive, negative, both or neither anywhere in the gap, they agree for 7 of the 7 whose stable charges both give. DD-RSH-CAM has too few of those levels to be compared."]}, "run_times": {"this_property": ["Our DFT code, r²SCAN DFPT permittivity and Born charges with their ground state (12 atoms, 72 k-points, further k-points of its own for the field's response): 16 s on 4 vCPUs (AMD EPYC 9R45).", "Our DFT code, RPA@r²SCAN dielectric matrix at one q-point with its ground state (12 atoms, 4 k-points, 1,243 empty bands, 150 eV screening cutoff): 13 s on 16 vCPUs (AMD EPYC).", "Our DFT code, DD-RSH-CAM single point (12 atoms, 40 k-points): 39 s on 16 vCPUs (AMD EPYC).", "Our DFT code, DD-RSH-CAM's screened stand-in single point with band energies (12 atoms, 40 k-points, bands at 5 k-points): 72 s on 16 vCPUs (AMD EPYC).", "Our DFT code, r²SCAN single point (12 atoms, 72 k-points): 15 s on 4 vCPUs (Intel Xeon).", "Our DFT code, HSE06 single point with band energies (12 atoms, 40 k-points, bands at 5 k-points): 63 s on 16 vCPUs (Intel Xeon).", "Our DFT code, r²SCAN single point with band energies (12 atoms, 126 k-points, bands at 4 k-points): 15 s on 4 vCPUs (Intel Xeon).", "Our DFT code, r²SCAN DFPT Γ-point phonons, permittivity and Born charges with their ground state (12 atoms, 72 k-points, further k-points of its own for the field's response): 29 s on 16 vCPUs (Intel Xeon).", "pydefect, finite-size charge corrections, 40 runs: 1 to 6 s each on 4 vCPUs, summing to 91 s.", "Its runs, timed or not, include those on the perfect crystal, and the semilocal search for the defect's structures."]}}